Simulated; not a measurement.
{"formula": "Co5Pd", "space_group": "Cmmm", "property": "magnetocrystalline anisotropy and orbital moments", "method": {"name": "r²SCAN with spin–orbit coupling, in the projected form, by second variation, summed by tetrahedra", "program": "dft", "known_error": "On 20 ferromagnetic metals in our tests, given their measured structures and orders, it had the measured easy direction for 16 and the anisotropy constant within a factor of two for 10, but another order can reverse its sign. r²SCAN has no unique form for spins that can tilt. On 60 random magnets with small cells, in the DFT code but with smearing, older PAW data and coarser k-meshes, the spin–orbit part in its multicollinear form, which we trust less, differed from the projected form's by a median of 21%, and had the other sign for 6. In the projected form, second variation came within 10% of self-consistent runs for 56 of the 58 of those that had both."}, "notes": ["The anisotropy field is 2K/M, the magnetic hardness is √(K/μ₀M²), and the bound on the energy product is for a coercivity as large as that field.", "The anisotropy is for 0 K, and includes the dipolar energy. We haven't tested the orbital moments against measurements.", "An element's sites are numbered as they come in the structure.", "The remaining notes are on the crystal's structure and ground state.", "r²SCAN puts the magnetic metals Cr, Fe and Co too low in energy beside many of their compounds, so one that has been made can seem unstable, most of all where that element is among its competing phases.", "r²SCAN can give a metal moments that are too large, or that the real one lacks, and can choose the wrong order."], "values": {"anisotropy_constant_MJ_per_m3": 0.83, "anisotropy_energy_meV_per_magnetic_atom": 0.072, "easy_axis": "b", "hard_axis": "c", "direction_is_clear_of_the_k_point_error": true, "anisotropy_field_T": 1.3, "magnetic_hardness_parameter": 0.63, "bound_on_the_energy_product_kJ_per_m3": 530, "spin_magnetisation_T": 1.63, "orbital_moments_μB": {"spins along b": {"Co1": 0.078, "Co2": 0.087, "Co3": 0.089, "Pd": 0.018}, "spins along a": {"Co1": 0.082, "Co2": 0.078, "Co3": 0.077, "Pd": 0.025}}}, "structure": {"cell": {"a": 3.624, "b": 10.583, "c": 3.635}, "sites": [["Co", "2a", 0, 0, 0], ["Co", "4i", 0, 0.3286, 0], ["Co", "4j", 0, 0.172, 0.5], ["Pd", "2c", 0.5, 0, 0.5]], "relaxed_in": "r²SCAN", "starting_structure": "a calculated one from the Alexandria database"}, "ground_state": {"method": "r²SCAN", "program": "dft", "energy_above_hull_meV_per_atom": 55, "magnetic_order": "ferromagnetic"}, "notes_on_the_results": {"notes": ["Spin–orbit coupling is added to the collinear state by second variation. In r²SCAN the spin moments within atomic spheres are Co1 2.04, Co2 2.03, Co3 2.00, Pd 0.27 μB.", "The easiest direction is b. Spins along a cost 0.072 meV per magnetic atom more, and along c, the hardest, 0.089. The barrier between the first two is K = 0.83 MJ/m³, to within about 0.04 from the k-points and how they are summed.", "In meV per magnetic atom, the energy along a less that along b is made of +0.067 from spin–orbit coupling in second variation with smearing, +0.008 from removing the smearing and −0.002 from the dipolar fields between the atoms (without a sample's shape). Half the change in each element's spin–orbit energy is Co +0.108, Pd −0.042. That splits what two elements cause together equally between them, and would add up to the first part if second order were exact.", "Orbital moments are means over a site's atoms, projected on orthogonalised (Löwdin) atomic orbitals, in second variation, and positive where parallel to the atom's spin.", "The dipolar part is summed over the spin density of the run without spin–orbit coupling. It leaves out each atom's field on itself, taking an atom to be all the points that lie nearest to it.", "In its projected form, r²SCAN sees the spin density only along the direction that is being tested, so a tilt of the spins away from that direction has no exchange field.", "The finest k-mesh has 4,608 points. The directions' energies are summed on it by tetrahedra, which have no smearing but converge more slowly with the k-mesh. The density, the spin and orbital moments and the elements' shares have a Gaussian smearing of 0.1 eV. The PAW data and the cutoff, of 561 eV, are the defaults of the DFT code."]}, "run_times": {"this_property": ["r²SCAN single point (6 atoms, 576 k-points, spin-polarised): 42 s on 4 vCPUs (Intel Xeon).", "NumPy and SciPy, dipolar sum over the spin density: 4 s on 4 vCPUs (Intel Xeon).", "r²SCAN single point with force-theorem magnetic anisotropy, continued from the converged state (6 atoms, 576 k-points, 4,608-point k-mesh for the non-self-consistent bands, spin-polarised): 5.2 min on 4 vCPUs (Intel Xeon).", "Together these used 24 vCPU-minutes."]}}